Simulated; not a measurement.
{"formula": "Ca2Ir4PtB4", "space_group": "Fmmm", "property": "orbital make-up of the electronic states", "method": {"name": "r²SCAN, with Löwdin's projections of the states", "program": "our DFT code", "known_error": "In our tests on 61 crystals, our DFT code and VASP agreed within 0.05 eV on a centre and 1 point on a share nine times in ten, but another choice of orbitals often changes a share by 10 to 60% of itself, and typically moves a centre by 0.1 eV, or by 0.3 for an early metal's d and 0.7 for a metal's p."}, "notes": ["Our DFT code projects the states on free atoms' orbitals, made orthogonal by Löwdin's method, and our own script averages over energy, so counts and shares are approximate.", "A shell's centre is the mean energy of the middle 80% of its filled states, over all its element's atoms, and its marks are the means around their 10% and 90% points. Its count includes its share of the bonds, so a formally empty shell has one too.", "Energies are from the Fermi level, and states are counted down to −12 eV, or −17 for B 2p. A shell may have gaps between its marks, so its centre is a mean and needn't be a level. Weight in a distant band can pull a mark far out, and the centre too.", "Densities of states are of both spins, and are converged to about 5%, except beside narrow peaks and in dips. Those at the Fermi level are averaged over about 0.1 eV, so beside a steep edge they take in its tail.", "The rest of the states lies in shells that aren't named, such as most elements' outer s, or in no orbital, as between the atoms. Most metals' empty p shells aren't projected on, so their neighbours' counts and shares take in part of that weight.", "The empty d shell of Ca is projected on for the shares, and not for the counts.", "The d shell of Ca is wide enough to take in part of the neighbours' states, so its weight at the Fermi level can be too high.", "These states are calculated without spin–orbit coupling, which would split Ir 5d and Pt 5d."], "values": {"filled_shells": {"Ir 5d": {"electrons_per_atom": 8.0, "centre_eV": -3.86, "lower_mark_eV": -7.2, "upper_mark_eV": -1.4}, "Pt 5d": {"electrons_per_atom": 8.8, "centre_eV": -4.6, "lower_mark_eV": -7.3, "upper_mark_eV": -2.4}, "B 2p": {"electrons_per_atom": 2.6, "centre_eV": -4.77, "lower_mark_eV": -7.7, "upper_mark_eV": -1.2}}, "states_at_the_fermi_level_per_eV_per_atom": 0.084, "mean_states_per_eV_per_atom_in_ranges_from_the_fermi_level": {"−1.5 to 0 eV": 0.37, "−0.3 to 0 eV": 0.066, "0 to 0.3 eV": 0.093, "0 to 1.5 eV": 0.27}, "shares_at_the_fermi_level_percent": {"Ir 5d": 34, "B 2p": 26, "Ca 3d": 16, "Pt 5d": 12, "the rest": 13}, "states_at_the_fermi_level_per_eV_per_atom_of_its_element": {"Ca 3d": 0.073, "Ir 5d": 0.079, "Pt 5d": 0.11, "B 2p": 0.059}}, "structure": {"cell": {"a": 5.543, "b": 9.795, "c": 11.314}, "sites": [["Ca", "8i", 0, 0, 0.3588], ["Ir", "8e", 0.25, 0.25, 0], ["Ir", "8f", 0.25, 0.25, 0.25], ["Pt", "4a", 0, 0, 0], ["B", "16m", 0, 0.1628, 0.1314]], "relaxed_in": "r²SCAN", "starting_structure": "a calculated one, made by putting other elements into a structure from the Materials Project or the Crystallography Open Database and relaxing it with the learned potential PET-OMat"}, "ground_state": {"method": "r²SCAN", "program": "our DFT code", "energy_above_hull_meV_per_atom": 9, "magnetic_order": "none"}, "notes_on_the_results": {"notes": ["Within 1.5 eV of the Fermi level the density of states, per eV and atom and averaged over about 0.1 eV, is highest (0.74) at the lower end of that range. Within 1.5 eV of the Fermi level it is lowest (0.063) at −0.20 eV."]}, "run_times": {"this_property": ["Our DFT code, r²SCAN single point with density of states, 2 runs (11 atoms, 8×8×8 k-mesh, 15×15×15 k-mesh for the density of states): 32 to 33 s each on 16 vCPUs (AMD EPYC).", "Of these, the runs added for the analysis of the shells (methods run: r²SCAN) used 8.8 vCPU-minutes.", "Of these, the runs added for the analysis of the Fermi level (methods run: r²SCAN) used 8.5 vCPU-minutes.", "A calculation may also rest on runs that weren't added for it."]}}